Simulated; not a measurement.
{"formula": "Pt12Ga3Si", "space_group": "P4/mmm", "property": "optical response and colour of a metal", "method": {"name": "r²SCAN", "program": "dft", "known_error": "In our tests on 21 metals, its reflectance near 633 nm missed the measured one by 4 percentage points in the median, but by 19 to 28 in copper, TiN and AuAl₂, and in an earlier test by 38 in VN."}, "notes": ["The spectrum is that of independent particles, without local fields or spin–orbit coupling. The free electrons' damping isn't calculated, but taken as 0.1 eV. The transitions between bands are smeared by 0.1 eV, and their lifetimes, which would smooth peaks and dips, are left out.", "A reflectance is a flat surface's at normal incidence, and the colour is that of its mirror reflection in daylight. They and ε are means over polarisations. The film is free-standing and has that mean ε, and the sunlight is AM1.5G. The sphere is far smaller than the wavelength, and a value for a range is a mean over photon energy.", "The lowest plasmon is taken as the first energy at which ε₁ rises through zero with an ε₂ under 2, or under 5 if that zero is sharp. The strongest peak of energy loss can lie far higher. Over 8 eV ε₁ often grazes zero, so the plasmon can be many eV wide, and another zero could have counted. Its energy hasn't been tested against measurement."], "values": {"unscreened_plasma_energy_of_free_electrons_eV": 3.28, "least_unscreened_plasma_energy_over_polarisations_eV": 3.22, "polarisation_of_plasmon_and_onset": "none, as they are those of the mean ε", "lowest_plasmon_eV": 21.24, "interband_onset_eV": null, "reflectance_percent": {"450 nm": 66, "550 nm": 63, "633 nm": 62, "650 nm": 61}, "permittivity_at_633_nm": {"ε1": 20, "ε2": 46}, "interband_ε2": {"0.5 eV": 9.1, "0.75 eV": 15, "1 eV": 23, "1.25 eV": 29, "1.5 eV": 29, "2 eV": 47, "3 eV": 18, "5 eV": 6.4}, "colour_CIELAB": {"L*": 84, "a*": 1, "b*": -2, "C*": 2}, "sunlight_absorbed_by_an_opaque_piece_percent": 41, "daylight_through_a_10_nm_film_percent": 9, "width_of_hyperbolic_range_eV": 0.0, "absorption_of_a_small_sphere_in_water_um2_per_um3": {"400 to 700 nm": 8.3, "700 to 1350 nm": 2.3}, "mean_interband_ε2_from_800_to_2500_nm": 22}, "structure": {"cell": {"a": 3.9, "c": 15.596}, "sites": [["Pt", "1a", 0, 0, 0], ["Pt", "1b", 0, 0, 0.5], ["Pt", "2g", 0, 0, 0.2522], ["Pt", "4i", 0, 0.5, 0.1255], ["Pt", "4i", 0, 0.5, 0.3782], ["Ga", "1c", 0.5, 0.5, 0], ["Ga", "2h", 0.5, 0.5, 0.2477], ["Si", "1d", 0.5, 0.5, 0.5]], "relaxed_in": "r²SCAN", "starting_structure": "a guess, made by putting other elements into a known structure and scaling its cell"}, "ground_state": {"method": "r²SCAN", "program": "dft", "energy_above_hull_meV_per_atom": 72, "magnetic_order": "none"}, "notes_on_the_results": {"notes": ["The free electrons' plasma energy is 3.28 eV (3.3 across c and 3.2 along c). The mean ε₁ first rises through zero at 0.52 eV, but with an ε₂ of 17 that is too damped to count as a plasmon. The lowest zero that is sharp, or has little loss, is the plasmon at 21.24 eV.", "Up to 8 eV, the mean ε₂ of the transitions between bands has a local peak of 47 at 2.0 eV. It is already over 1 at 0.3 eV, the lowest energy that is looked at, so no onset is given. A clear window, in which it stays under 1 just above the plasmon, is looked for only where the plasmon lies under 5 eV.", "Between 0.5 and 5 eV, a small sphere of it in water absorbs with its most prominent peak at 4.92 eV, where its cross-section for each volume is 74 μm² per μm³ and ε is −1.7 + 6.5i. The sphere's plasmon needs ε₁ near −3.5 and a small ε₂.", "From 7.67 eV to 7.90 eV, ε₁ is negative for one polarisation and positive for another, and that is the widest of several such stretches. But to count as hyperbolic it has to be larger in size than ε₂ in both, and no such range is 0.05 eV wide. Within that stretch it comes nearest at 7.72 eV, where ε is −0.13 + 6.6i across c and 0.13 + 6.4i along c."]}, "run_times": {"this_property": ["r²SCAN single point with independent-particle optics (16 atoms, 256 k-points, 128-point k-mesh for the optics, 264 bands, k·p interpolation between the k-points): 4.6 min on 4 vCPUs (Intel Xeon)."]}}